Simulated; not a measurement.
{"formula": "PuOF", "space_group": "P4/nmm", "property": "orbital make-up of the electronic states", "method": {"name": "r²SCAN+U (U = 1 eV on Pu), with Löwdin's projections of the states", "program": "dft", "known_error": "We haven't tested it with a U on an f shell, and without a U another choice of orbitals often changes a share by 10 to 60% of itself, and typically moves a centre by 0.1 eV, or by 0.3 for an early metal's d and 0.7 for a metal's p."}, "notes": ["The DFT code projects the states on free atoms' orbitals, made orthogonal by Löwdin's method, and our own script averages over energy, so counts and shares are approximate.", "A shell's centre is the mean energy of the middle 80% of its filled states, over all its element's atoms, and its marks are the means around their 10% and 90% points. Its count includes its share of the bonds, so a formally empty shell has one too.", "What a shell has below the lowest energy that is counted, as in the 2s bands of N, O and F, is left out, so its count can be short.", "Energies are from the valence-band top, and states are counted down to −12 eV. A shell may have gaps between its marks, so its centre is a mean and needn't be a level. Weight in a distant band can pull a mark far out, and the centre too.", "The U lowers the filled states of the shell that it acts on and raises the empty ones, so these figures depend on its size.", "In reality the 5f states of Pu are much changed by spin–orbit coupling and by correlation, which are left out, so their figures are only a rough guide.", "The shares of the highest filled and the lowest empty state are means over any states that are degenerate with them. Those within 0.3 eV can differ, since a flatter band nearby can outweigh that state.", "The rest of the states lies in shells that aren't named, such as most elements' outer s, or in no orbital, as between the atoms. Most metals' empty p shells aren't projected on, so their neighbours' counts and shares take in part of that weight.", "The d shell of Pu is wide enough to take in part of the neighbours' states, so its weight in the filled states can be too high.", "The remaining notes are on the crystal's structure and ground state.", "r²SCAN+U can choose the wrong magnetic order, or give one to a crystal that really has none."], "caution": "The crystal's structure or ground state is in some doubt; see the notes after the results.", "values": {"filled_shells": {"Pu 6d": {"electrons_per_atom": 1.1, "centre_eV": -5.32, "lower_mark_eV": -7.2, "upper_mark_eV": -3.3}, "Pu 5f": {"electrons_per_atom": 5.2, "centre_eV": -0.87, "lower_mark_eV": -2.9, "upper_mark_eV": -0.2}, "O 2p": {"electrons_per_atom": 4.7, "centre_eV": -4.16, "lower_mark_eV": -5.1, "upper_mark_eV": -3.0}, "F 2p": {"electrons_per_atom": 5.5, "centre_eV": -6.59, "lower_mark_eV": -7.2, "upper_mark_eV": -5.4}}, "shares_within_0.3_eV_of_the_valence_band_top_percent": {"Pu 5f": 93, "O 2p": 4, "F 2p": 1, "Pu 6d": 1, "the rest": 1}, "shares_within_0.3_eV_of_the_conduction_band_bottom_percent": {"Pu 5f": 94, "Pu 6d": 3, "O 2p": 2, "F 2p": 1, "the rest": 1}, "shares_of_the_highest_filled_state_percent": {"Pu 5f": 88, "O 2p": 8, "F 2p": 2, "Pu 6d": 1, "the rest": 1}, "shares_of_the_lowest_empty_state_percent": {"Pu 5f": 93, "Pu 6d": 4, "O 2p": 2, "F 2p": 1, "the rest": 1}}, "structure": {"origin_choice": 2, "cell": {"a": 3.986, "c": 5.729}, "sites": [["Pu", "2c", 0.25, 0.25, 0.2157], ["O", "2a", 0.75, 0.25, 0], ["F", "2b", 0.75, 0.25, 0.5]], "relaxed_in": "r²SCAN+U (U = 1 eV on Pu)", "starting_structure": "a calculated one from the Materials Project"}, "ground_state": {"method": "r²SCAN+U", "program": "dft", "energy_above_hull_meV_per_atom": 0, "magnetic_order": "antiferromagnetic"}, "notes_on_the_results": {"notes": ["The remaining notes are on the crystal's structure and ground state.", "The ground state's moments on plutonium are the spins alone, without the orbital moments that spin–orbit coupling brings. The real moments on plutonium, and their order, may be quite different, or they may vanish.", "An order of the f orbitals strains the crystal by up to 1.6% and shifts atoms by up to 0.05 Å, which is averaged out in the structure that is given.", "The electrons with a U may settle in several states, and this is the lowest that a search found in this cell. An order of f orbitals can distort a crystal far more here than it really does."]}, "run_times": {"this_property": ["r²SCAN+U single point with density of states (6 atoms, 210 k-points, 1,960-point k-mesh for the density of states, spin-polarised): 47 s on 16 vCPUs (AMD EPYC)."]}}